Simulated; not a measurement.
{"material": "Ag(111) on Y₂Si₂O₇(110) (thortveitite structure)", "family": "metal films on oxides and halides", "design": {"metal": "Ag(111)", "substrate": "Y2Si2O7(110)"}, "interface": "Ag(111) on Y₂Si₂O₇(110) (thortveitite structure)", "metal_structure": "fcc", "model": "A clean film on a clean face, at 0 K. It is strained to a common cell with at least six of its atoms to a layer, and never to a smaller one or a multiple of that, even where the two lattices match, so it usually meets the face at many different sites. The work of adhesion is the work to part them, or twice the metal's surface energy if that is less. The contact angle follows from it by the Young–Dupré equation.", "method": "r²SCAN+rVV10 with PAW at 450 eV, in the DFT code. The learned potential PET-MAD searched for the face's reconstruction and the film's placing, and DFT relaxed the lowest that it found, with the ceramic's lower half held and the film's outer layers rigid. There is no dipole correction. Each material's crystal and surface energy, and an insulator's band edges, were calculated once beforehand, and aren't among this design's timed runs.", "check_against_measurements": {"summary": "The work of adhesion was compared with published wetting, mostly read at second hand (Harding 1970, Ogino 1973, Li 1992, Gladkikh 2015, and others). Nearly all is of liquid drops, whose works were divided by 0.78, the median ratio of the liquids' measured tensions to the calculated surface energies. On 46 pairs, changes were 0.73 J/m² off, against 0.84 for predicting none, but changes of substrate alone were no better than predicting none, and Fe, Co and Ni on silica came out about 1 J/m² too low. So the least change is supported only for a change of metal. A single contact angle, fitted to all pairs, does better, at 0.60. Pairs that reacted in the laboratory were left out, though some are allowed here, such as Ti on MgO. The angle was not scored, and the height and the barrier are unchecked. Three pairs that were found later, on Y₂O₃ and BaTiO₃, were missed by 0.4 to 0.6 J/m², and leave those figures nearly as they are. Only 16 of the listed crystals were compared, so the rest are unchecked, as are films of Sb, Bi and compounds.", "properties": {"work of adhesion": {"bar": "missed, with an error in a change of 0.73 J/m² where at most 0.45 was allowed, and 73% of signs right where 80% were needed", "least_change_taken_as_resolved": "0.8 J/m²"}}, "failed": {"a work of adhesion's change between two substrates": "an error in a change of 0.68 J/m², against a bar of 0.45 and 0.60 for predicting no change"}}, "work_of_adhesion_J_per_m2": 0.7, "work_to_part_J_per_m2": 0.7, "work_to_part_before_sides_relax_J_per_m2": 0.75, "work_to_part_by_PET_MAD_J_per_m2": 0.42, "given_back_as_sides_relax_J_per_m2": {"film": 0.02, "ceramic": 0.04}, "contact_angle_degrees": 116, "metal_surface_energy_J_per_m2": 1.24, "ceramic_surface_energy_mean_of_both_faces_J_per_m2": 1.31, "first_layer_above_highest_ceramic_atom_angstrom": 2.39, "first_layer_to_nearest_ceramic_atom": {"Ag–O": {"least_angstrom": 2.43, "mean_angstrom": 2.92, "film_atoms": 11, "film_atoms_near_the_least": 5, "near_means_within_angstrom": 0.35}, "Ag–Y": {"least_angstrom": 3.25, "mean_angstrom": 3.54, "film_atoms": 11, "film_atoms_near_the_least": 8, "near_means_within_angstrom": 0.35}, "Ag–Si": {"least_angstrom": 3.37, "mean_angstrom": 3.98, "film_atoms": 11, "film_atoms_near_the_least": 3, "near_means_within_angstrom": 0.35}}, "in_the_top_angstrom_of_a_cell_of_the_bare_face": "2 O, 1 Y and 1 Si", "area_angstrom2": 79.3, "film_principal_strains": [0.0615, -0.0555], "angle_as_laid_between_film_shortest_in_plane_bond_and_face_shortest_repeat_degrees": 32.7, "k_mesh": [5, 2, 1], "electron_barrier_with_HSE06_edges_eV": 2.74, "ceramic_HSE06_gap_on_its_mesh_eV": 6.62, "barrier_range_over_the_middle_atoms_eV": 0.4, "barrier_definition": "The bulk's HSE06 conduction edge, lined up on the electrostatic potential at the slab's middle atoms, less the slab's r²SCAN+rVV10 Fermi level. The range is the span of those atoms' line-ups. That span is between single sites of a thin, relaxed slab, and isn't the mean's error. In 173 test designs the innermost atoms alone moved the mean by at most about 0.25 eV.", "bulk_HSE06_and_r2SCAN_edges_seconds_on_16_CPUs": 20, "crystals": ["Y₂Si₂O₇ is indexed in C2/m, with a = 6.875 Å, b = 8.963 Å, c = 4.717 Å, β = 101.7°, as DFT relaxed it. It started from the Crystallography Open Database's entry 2013549, which PET-MAD relaxed first."], "structure_relaxed_by_PET_MAD": {"cell_angstrom": [[4.717, 0.0, 0.0], [-2.098, 16.814, 0.0], [0.0, 0.0, 30.175]], "elements": ["O", "O", "O", "O", "O", "O", "Y", "Y", "Y", "Si", "Si", "Si", "O", "O", "O", "O", "O", "O", "O", "O", "O", "Si", "Si", "Si", "Y", "Y", "Y", "O", "O", "O", "O", "O", "O", "O", "O", "O", "O", "O", "O", "Y", "Y", "Y", "Si", "Si", "Si", "O", "O", "O", "O", "O", "O", "O", "O", "O", "Si", "Si", "Si", "Y", "Y", "Y", "O", "O", "O", "O", "O", "O", "Ag", "Ag", "Ag", "Ag", "Ag", "Ag", "Ag", "Ag", "Ag", "Ag", "Ag", "Ag", "Ag", "Ag", "Ag", "Ag", "Ag", "Ag", "Ag", "Ag", "Ag", "Ag", "Ag", "Ag", "Ag", "Ag", "Ag", "Ag", "Ag", "Ag", "Ag", "Ag", "Ag", "Ag", "Ag", "Ag", "Ag", "Ag", "Ag", "Ag", "Ag", "Ag", "Ag", "Ag"], "positions_angstrom": [[1.794, 3.027, 5.726], [1.095, 8.632, 5.726], [0.396, 14.237, 5.726], [0.268, 0.73, 5.5], [-0.432, 6.335, 5.5], [-1.131, 11.94, 5.5], [2.766, 4.925, 6.073], [2.067, 10.529, 6.073], [1.368, 16.134, 6.073], [1.117, 1.747, 6.428], [0.417, 7.352, 6.428], [-0.282, 12.956, 6.428], [2.238, 0.748, 7.148], [1.538, 6.352, 7.148], [0.839, 11.957, 7.148], [0.198, 2.3, 7.691], [-0.501, 7.905, 7.691], [-1.2, 13.51, 7.691], [3.421, 4.511, 8.093], [2.722, 10.116, 8.093], [2.022, 15.721, 8.093], [4.29, 3.315, 8.805], [3.591, 8.92, 8.805], [2.891, 14.525, 8.805], [2.632, 0.303, 9.303], [1.932, 5.908, 9.303], [1.233, 11.512, 9.303], [0.745, 4.018, 9.692], [0.046, 9.622, 9.692], [-0.653, 15.227, 9.692], [3.341, 2.366, 9.723], [2.642, 7.97, 9.723], [1.942, 13.575, 9.723], [1.217, 1.014, 10.891], [0.517, 6.624, 10.922], [-0.181, 12.224, 10.898], [3.064, 5.02, 11.063], [2.36, 10.638, 11.084], [1.662, 16.235, 11.071], [1.892, 3.104, 11.373], [1.201, 8.715, 11.383], [0.498, 14.316, 11.376], [0.282, 0.102, 11.864], [-0.427, 5.701, 11.879], [-1.115, 11.317, 11.876], [0.437, 4.527, 12.629], [-0.259, 10.14, 12.631], [-0.958, 15.739, 12.615], [4.443, 1.205, 12.939], [3.693, 6.768, 12.967], [3.057, 12.416, 12.96], [2.409, 2.752, 13.534], [1.695, 8.363, 13.561], [1.018, 13.958, 13.544], [3.508, 1.711, 14.19], [2.782, 7.31, 14.222], [2.126, 12.934, 14.211], [1.148, 4.124, 14.667], [0.435, 9.758, 14.679], [-0.241, 15.359, 14.656], [4.39, 2.616, 15.2], [3.698, 8.212, 15.201], [3.004, 13.857, 15.209], [2.821, 0.438, 14.881], [2.068, 6.058, 14.938], [1.453, 11.656, 14.916], [6.358, 6.054, 17.514], [3.985, 4.55, 17.582], [6.409, 9.15, 17.664], [4.034, 7.628, 17.527], [1.706, 12.126, 17.484], [4.063, 10.652, 17.692], [1.77, 15.256, 17.54], [4.098, 13.717, 17.569], [1.849, 18.317, 17.52], [4.166, 16.77, 17.647], [4.231, 19.859, 17.697], [3.365, 6.108, 19.909], [5.709, 4.59, 19.98], [3.42, 9.116, 19.996], [5.742, 7.59, 19.93], [3.449, 12.222, 19.953], [5.809, 10.696, 19.99], [3.514, 15.242, 19.973], [5.844, 13.713, 19.888], [3.56, 18.311, 19.978], [1.197, 16.8, 19.938], [1.241, 19.837, 19.97], [5.108, 6.101, 22.322], [2.726, 4.573, 22.322], [5.155, 9.158, 22.322], [2.773, 7.63, 22.322], [5.203, 12.216, 22.322], [2.821, 10.687, 22.322], [5.25, 15.272, 22.322], [2.868, 13.744, 22.322], [5.298, 18.33, 22.322], [2.915, 16.801, 22.322], [2.963, 19.858, 22.322], [6.68, 6.101, 24.675], [4.298, 4.573, 24.675], [6.728, 9.158, 24.675], [4.346, 7.63, 24.675], [2.058, 12.215, 24.675], [4.393, 10.687, 24.675], [2.106, 15.272, 24.675], [4.44, 13.744, 24.675], [2.153, 18.33, 24.675], [4.488, 16.801, 24.675], [4.535, 19.858, 24.675]]}, "structure_relaxed_by_DFT": {"cell_angstrom": [[4.717, 0.0, 0.0], [-2.098, 16.814, 0.0], [0.0, 0.0, 30.175]], "elements": ["O", "O", "O", "O", "O", "O", "Y", "Y", "Y", "Si", "Si", "Si", "O", "O", "O", "O", "O", "O", "O", "O", "O", "Si", "Si", "Si", "Y", "Y", "Y", "O", "O", "O", "O", "O", "O", "O", "O", "O", "O", "O", "O", "Y", "Y", "Y", "Si", "Si", "Si", "O", "O", "O", "O", "O", "O", "O", "O", "O", "Si", "Si", "Si", "Y", "Y", "Y", "O", "O", "O", "O", "O", "O", "Ag", "Ag", "Ag", "Ag", "Ag", "Ag", "Ag", "Ag", "Ag", "Ag", "Ag", "Ag", "Ag", "Ag", "Ag", "Ag", "Ag", "Ag", "Ag", "Ag", "Ag", "Ag", "Ag", "Ag", "Ag", "Ag", "Ag", "Ag", "Ag", "Ag", "Ag", "Ag", "Ag", "Ag", "Ag", "Ag", "Ag", "Ag", "Ag", "Ag", "Ag", "Ag", "Ag", "Ag"], "positions_angstrom": [[1.794, 3.027, 5.726], [1.095, 8.632, 5.726], [0.396, 14.237, 5.726], [0.268, 0.73, 5.5], [-0.432, 6.335, 5.5], [-1.131, 11.94, 5.5], [2.766, 4.925, 6.073], [2.067, 10.529, 6.073], [1.368, 16.134, 6.073], [1.117, 1.747, 6.428], [0.417, 7.352, 6.428], [-0.282, 12.956, 6.428], [2.238, 0.748, 7.148], [1.538, 6.352, 7.148], [0.839, 11.957, 7.148], [0.198, 2.3, 7.691], [-0.501, 7.905, 7.691], [-1.2, 13.51, 7.691], [3.421, 4.511, 8.093], [2.722, 10.116, 8.093], [2.022, 15.721, 8.093], [4.29, 3.315, 8.805], [3.591, 8.92, 8.805], [2.891, 14.525, 8.805], [2.632, 0.303, 9.303], [1.932, 5.908, 9.303], [1.233, 11.512, 9.303], [0.745, 4.018, 9.692], [0.046, 9.622, 9.692], [-0.653, 15.227, 9.692], [3.341, 2.366, 9.723], [2.642, 7.97, 9.723], [1.942, 13.575, 9.723], [1.206, 1.017, 10.85], [0.508, 6.626, 10.885], [-0.19, 12.227, 10.87], [3.058, 5.022, 11.058], [2.357, 10.639, 11.074], [1.654, 16.241, 11.069], [1.884, 3.1, 11.375], [1.194, 8.712, 11.387], [0.49, 14.314, 11.379], [0.278, 0.121, 11.848], [-0.43, 5.714, 11.862], [-1.12, 11.328, 11.863], [0.436, 4.549, 12.618], [-0.259, 10.159, 12.621], [-0.961, 15.766, 12.607], [4.452, 1.27, 12.888], [3.699, 6.818, 12.922], [3.051, 12.455, 12.923], [2.383, 2.742, 13.524], [1.681, 8.361, 13.552], [0.991, 13.949, 13.533], [3.52, 1.732, 14.166], [2.794, 7.326, 14.199], [2.126, 12.949, 14.193], [1.152, 4.141, 14.66], [0.44, 9.774, 14.674], [-0.238, 15.376, 14.648], [4.374, 2.654, 15.182], [3.7, 8.233, 15.182], [2.99, 13.889, 15.186], [2.885, 0.428, 14.851], [2.115, 6.056, 14.917], [1.485, 11.659, 14.908], [6.347, 6.05, 17.504], [3.976, 4.551, 17.588], [6.389, 9.149, 17.654], [4.018, 7.625, 17.516], [1.691, 12.13, 17.49], [4.043, 10.654, 17.662], [1.752, 15.255, 17.557], [4.085, 13.715, 17.557], [1.83, 18.31, 17.502], [4.144, 16.77, 17.629], [4.219, 19.85, 17.678], [3.368, 6.116, 19.882], [5.709, 4.593, 19.929], [3.417, 9.118, 19.944], [5.745, 7.595, 19.895], [3.446, 12.225, 19.91], [5.804, 10.702, 19.942], [3.506, 15.247, 19.924], [5.839, 13.719, 19.87], [3.56, 18.313, 19.932], [1.196, 16.81, 19.902], [1.242, 19.835, 19.922], [5.117, 6.099, 22.241], [2.735, 4.57, 22.241], [5.164, 9.156, 22.241], [2.782, 7.628, 22.241], [5.212, 12.213, 22.241], [2.83, 10.685, 22.241], [5.259, 15.27, 22.241], [2.877, 13.742, 22.241], [5.307, 18.327, 22.241], [2.924, 16.799, 22.241], [2.972, 19.856, 22.241], [6.69, 6.099, 24.594], [4.307, 4.57, 24.594], [6.737, 9.156, 24.594], [4.355, 7.628, 24.594], [2.067, 12.213, 24.594], [4.402, 10.685, 24.594], [2.115, 15.27, 24.594], [4.449, 13.742, 24.594], [2.162, 18.327, 24.594], [4.497, 16.799, 24.594], [4.544, 19.856, 24.594]]}, "run_times": ["search of a film's placings with PET-MAD (110 atoms): 48 s on 16 vCPUs (Intel Xeon).", "r²SCAN+rVV10 relaxation of a slab, 5 runs (44 to 110 atoms): 116 to 349 s each on 16 vCPUs (AMD EPYC, Intel Xeon).", "r²SCAN+rVV10 levels of a slab (110 atoms): 200 s on 16 vCPUs (Intel Xeon)."]}